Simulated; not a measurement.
{"formula": "KNbO3", "space_group": "Pm-3m", "property": "the elastic constants, and the bulk, shear and Young's moduli", "method": {"name": "small strains, starting from the crystal as relaxed in LDA", "program": "our DFT code", "run_in": "LDA", "as_run": ["Our DFT code strained the relaxed crystal, in LDA."], "in_general": "The cell is strained slightly along each independent direction, its atoms are relaxed, and the elastic constants are read from the stresses, in the ground state's own method and magnetic order. The moduli are Hill's means for a dense polycrystal at 0 K. They say how a perfect crystal gives at first, and nothing of when it yields or breaks. Our DFT code, VASP or ABINIT gives the forces and stresses, and our own scripts fit the constants to them. Outside our DFT code they also relax the atoms, and they correct VASP's stress for its cutoff."}, "notes": ["Our DFT code strained the relaxed crystal, in LDA."], "structure": {"cell": {"a": 3.954}, "sites": [["K", "1a", 0, 0, 0], ["Nb", "1b", 0.5, 0.5, 0.5], ["O", "3c", 0, 0.5, 0.5]], "relaxed_in": "LDA", "starting_structure": "a calculated one from the Materials Project"}, "values": {"bulk_modulus_in_GPa": 205, "shear_modulus_in_GPa": 125, "Young's_modulus_in_GPa": 312}, "notes_on_the_results": {"notes": ["Elastic constants in GPa (atoms relaxed under strains of about 1%): C₁₁ = 454, C₁₂ = 81.2, C₄₄ = 95.7.", "A polycrystal, by Hill's mean: bulk modulus 205 GPa, shear modulus 125 GPa, Young's modulus 312 GPa, Poisson's ratio 0.25."]}, "run_times": {"this_calculation": ["Our DFT code, LDA relaxation in a fixed cell for the elastic constants, 2 runs (5 atoms, 500 k-points, 1 step): 3 s each on 4 vCPUs."]}}